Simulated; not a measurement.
{"formula": "Mo3Sn", "space_group": "Pm-3n", "property": "lattice thermal conductivity", "of": {"temperature_K": 300}, "method": {"name": "the phonons' Boltzmann equation with three-phonon, four-phonon and isotope scattering but none by electrons, and wave-like tunnelling between branches, on forces from r²SCAN", "program": "The DFT code, phono3py 4.13 and FourPhonon 1.3, with our own scripts for the force constants", "known_error": "In our test on six metals, against the lattice's part in published calculations that have the electrons' scattering, three came within 15% and three were about 2 to 4 times too high, and four carbides and nitrides that we checked for their high values were 4 to 9 times too high."}, "notes": ["The conductivity is a mean over directions, for the perfect lattice as it is at 0 K, whether or not that survives to this temperature.", "The force constants were fitted to the forces in 62 randomly displaced supercells, without the long-range forces of Born charges, which need a gap.", "In r²SCAN the crystal has no gap, or one of under 0.1 eV. Heat that electrons carry, which is most of a good metal's, is left out, and so is their scattering of phonons. In our test, InAs, InSb and black phosphorus, whose calculated gaps are under 0.1 eV, came within 13% of their measured conductivities. Cu, TiC and θ-TaN came within 15% of the lattice's part in published calculations that have that scattering, but W was 4 times as high. Al was about 2 to 3.5 times as high as published even without it. TiN, HfN, TaC and NbC, which were checked for their high values, were 4 to 9 times as high as published lattice parts.", "The strongest bonds set the cubic forces' share, which says little of a loosely held atom.", "The carriers' medians are weighted by the heat that each mode carries, and that of the free path needn't be the product of the other two. These medians follow whichever modes still carry the heat, so more scattering can raise them.", "Branches are counted from the lowest at each wavevector.", "The phonons' mesh has 1,331 wavevectors, and a listed mode's share of the heat is that of all its equivalent wavevectors together. The modes nearest Γ also stand for the longer waves that the mesh misses, so their shares, and those of the lowest frequencies, depend on the mesh.", "Tunnelling between branches is in the conductivity, and is left out of the shares of the heat and of the medians. Tunnelling isn't calculated again for any figure in grains, with one isotope or without four-phonon scattering.", "The grains' walls are taken to scatter every phonon.", "The heat capacity and the diffusivity too are the vibrations' alone.", "The supercells' electrons are smeared by 0.2 eV, which weakens any anomaly that comes from the Fermi surface.", "Wavevectors q are in the reciprocal axes of the conventional cell.", "The values leave out spin–orbit coupling.", "The remaining notes are on the crystal's structure and ground state.", "r²SCAN puts grey tin, the reference for Sn, about 0.1 eV per atom too far below white tin, the metal (against the real difference in Mehl et al., arXiv:2010.07168). So a metal's formation energy can be about 0.1 eV too high for each Sn atom, as our fit to measured intermetallics also finds, with a wide scatter. That changes its energy above the hull only where elemental Sn is a competing phase."], "values": {"conductivity_W_per_m_K": 20, "isotopically_pure_conductivity_W_per_m_K": 25, "conductivity_in_100_nm_grains_W_per_m_K": 13, "lattice_thermal_diffusivity_mm2_per_s": 8.4, "isochoric_heat_capacity_MJ_per_m3_K": 2.35, "heat_carriers": {"median_free_path_nm": 42, "median_speed_km_per_s": 2.7, "median_lifetime_ps": 14, "percent_of_heat_capacity_that_carries_half_the_heat": 3.9}, "frequency_below_which_heat_is_carried_cm-1": {"50%": 100, "90%": 191}, "percent_of_heat_by_frequency_cm-1": {"0 to 25": 8, "25 to 50": 10, "50 to 75": 15, "75 to 100": 18, "100 to 125": 12, "125 to 150": 9, "150 to 175": 14, "175 to 200": 6, "200 to 225": 5, "over 225": 3}, "percent_of_heat_by_branch": {"1": 19, "2": 16, "3": 20, "4": 4, "5": 6, "6": 4, "7 to 24": 32}, "modes_that_carry_the_most_heat": [{"branch": 3, "at": "q = (1/11, 1/11, 0)", "equivalent_wavevectors": 12, "frequency_cm-1": 50, "speed_km_per_s": 5.8, "lifetime_ps": 44, "percent_of_heat": 3.5}, {"branch": 1, "at": "q = (1/11, 0, 0)", "equivalent_wavevectors": 6, "frequency_cm-1": 18, "speed_km_per_s": 2.9, "lifetime_ps": 250, "percent_of_heat": 2.9}, {"branch": 2, "at": "q = (1/11, 0, 0)", "equivalent_wavevectors": 6, "frequency_cm-1": 18, "speed_km_per_s": 2.9, "lifetime_ps": 250, "percent_of_heat": 2.9}, {"branch": 3, "at": "q = (2/11, 1/11, 0)", "equivalent_wavevectors": 24, "frequency_cm-1": 79, "speed_km_per_s": 5.6, "lifetime_ps": 25, "percent_of_heat": 2.8}, {"branch": 3, "at": "q = (2/11, 1/11, 1/11)", "equivalent_wavevectors": 24, "frequency_cm-1": 85, "speed_km_per_s": 5.3, "lifetime_ps": 26, "percent_of_heat": 2.5}, {"branch": 1, "at": "q = (1/11, 1/11, 0)", "equivalent_wavevectors": 12, "frequency_cm-1": 25, "speed_km_per_s": 2.9, "lifetime_ps": 130, "percent_of_heat": 2.5}, {"branch": 3, "at": "q = (1/11, 0, 0)", "equivalent_wavevectors": 6, "frequency_cm-1": 38, "speed_km_per_s": 6.2, "lifetime_ps": 42, "percent_of_heat": 2.2}, {"branch": 3, "at": "q = (1/11, 1/11, 1/11)", "equivalent_wavevectors": 8, "frequency_cm-1": 60, "speed_km_per_s": 5.6, "lifetime_ps": 45, "percent_of_heat": 2.0}], "heat_capacity_weighted_anharmonic_linewidth_percent_of_frequency": 0.29, "cubic_forces_at_classical_thermal_displacements_percent_of_harmonic": 11, "four_phonon_percent_of_heat_carrying_phonons_scattering": 3, "tunnelling_percent_of_conductivity": 2}, "structure": {"cell": {"a": 5.093}, "sites": [["Mo", "6c", 0.25, 0, 0.5], ["Sn", "2a", 0, 0, 0]], "relaxed_in": "r²SCAN", "starting_structure": "a calculated one from the Materials Project"}, "ground_state": {"method": "r²SCAN", "program": "dft", "energy_above_hull_meV_per_atom": 55, "magnetic_order": "none"}, "notes_on_the_results": {"notes": ["The conductivity would be 3% higher without four-phonon scattering, and 1% lower in the relaxation-time approximation.", "Our own correction for the longest sound waves, which phono3py's mesh samples poorly, gives 7% of the conductivity.", "A separate calculation of its harmonic spectrum, by frozen waves, found no imaginary mode at its own wavevectors."]}, "run_times": {"this_property": ["Drawing of randomly displaced supercells: 1 s on 4 vCPUs (AMD EPYC).", "r²SCAN single point, 66 runs: from 11 s (24 atoms, 48 k-points) to 60 s (40 atoms, 60 k-points) on 16 vCPUs (AMD EPYC), summing to 29 min.", "phono3py and FourPhonon, phonon Boltzmann transport with three-phonon scattering and randomly sampled four-phonon processes, after a fit of force constants to given forces (8 atoms, 1,331 three-phonon q-points): 71 s on 16 vCPUs (AMD EPYC).", "Together these used 8.0 vCPU-hours."]}}